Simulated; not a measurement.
{"formula": "Sr2Rh4Bi3Sb", "space_group": "P-4m2", "property": "magnetic ground state among collinear orders", "method": {"name": "r²SCAN", "program": "dft", "known_error": "On metals with no moment on V to Ni or in an f shell in our tests, it told rightly whether a magnet has a net moment or is an antiferromagnet in 4 of 7, gave moments to 7 of 18 that have no magnetic order, and made weak magnets' moments several times too large. Its competing phases and elements may have used any of our builds. Put on one zero, their energies agreed within 0.13 meV per atom in nine of ten, but about one magnetic run in fifty ended in another state."}, "notes": ["The moments are spins alone, and a site's is that within a sphere whose radius is about 0.4 of its atom's shortest bond.", "A label such as Rh1 counts that element's sites, in the structure's order.", "The values with spin–orbit coupling rest on a further run, with no atom moved and the spins started along c. All the others leave it out.", "The magnetic orders were compared without spin–orbit coupling, which is strong on Rh, and can change which is lowest."], "caution": "Some of these results are doubtful; see the notes after them.", "structure": {"cell": {"a": 4.692, "c": 10.743}, "sites": [["Sr", "2g", 0, 0.5, 0.2491], ["Rh", "1a", 0, 0, 0], ["Rh", "1b", 0.5, 0.5, 0], ["Rh", "2g", 0, 0.5, 0.6197], ["Bi", "1c", 0.5, 0.5, 0.5], ["Bi", "2g", 0, 0.5, 0.8711], ["Sb", "1d", 0, 0, 0.5]], "relaxed_in": "r²SCAN", "starting_structure": "a calculated one from the Alexandria database"}, "values": {"magnetic_order": "antiferromagnetic", "kind_of_order_is_decided_in_this_method": false, "net_moment_μB_per_formula_unit": 0.0, "site_moments_μB": {"Rh1": [0.34, -0.34], "Rh2": [0.33, -0.33]}, "with_spin_orbit": {"sizes_of_spin_moments_μB": {"Rh": {"from": 0.02, "to": 0.37}}}, "without_it_on_the_same_k_points": {"sizes_of_spin_moments_μB": {"Rh": {"from": 0.02, "to": 0.38}}}, "list_of_orders": [{"order": "parallel spins", "energy_meV_per_magnetic_atom": 0}, {"order": "the ground state's order (spins opposed in none of the Rh1–Rh2 pairs at 3.33 Å and all of the Rh1–Rh1 pairs at 10.69 Å)", "energy_meV_per_magnetic_atom": 2.5}, {"order": "spins opposed in 1/4 of the Rh1–Rh2 pairs at 3.33 Å and none of the Rh1–Rh1 pairs at 10.69 Å (0.2 μB on Rh)", "energy_meV_per_magnetic_atom": 16.7}]}, "ground_state": {"method": "r²SCAN", "program": "dft", "energy_above_hull_meV_per_atom": 34}, "notes_on_the_results": {"notes": ["By their coarse meshes of k-points, the list's energies can be several meV off.", "The magnetic order is undecided, since the lowest states are too close to rank with confidence. One of them has a net moment of 0.7 μB per formula unit, and the values are for another. Spins are parallel out to 10.49 Å, and opposed in all of the Rh1–Rh1 pairs at 10.74 Å and in all of the Rh2–Rh2 pairs at 10.74 Å. The spins form alternating (001) layers, 10.7 Å apart. DFT often gives a metal weak moments that the real one lacks, so this one's may not be real.", "This is the lowest state found from 11 collinear starts. The list's distances and energies, per magnetic atom, are from rougher runs with fewer k-points, on the structure relaxed from parallel spins. With the two compared states relaxed and with the full k-points, this state lies 1.1 meV per magnetic atom below parallel spins. The list leaves out further states, from +18.4 up. The atoms that count as magnetic here are half of the Rh."]}}